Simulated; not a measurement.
{"formula": "Co2(PO4)Cl", "space_group": "C2/c", "property": "magnetic ordering temperature, exchange couplings and magnons", "method": {"name": "r²SCAN+U (U = 2.3 eV on Co) fit to collinear orders' energies, with a classical Monte Carlo", "program": "The DFT code and UppASD 6.0.2", "known_error": "On oxides and fluorides with a U it was mostly too low, and came within a quarter of the measured ordering temperature for 7 of 9 in our first test but only 1 of 11 in a second, where it gave 0.1 to 2 times the measured one, and it was far too high for a ferromagnetic iodide."}, "notes": ["These values belong to the calculated collinear order, which may well not be the real one, and another order would have others.", "The couplings are from the energies of collinear orders, with the relaxed crystal held. 23 runs were made, in cells of up to 64 atoms. The k-meshes have 12 to 27 points.", "The model leaves out anisotropy, which can hold a collinear order against a small gain.", "The Curie–Weiss temperature is much rougher than an ordering temperature, and can have the wrong sign where couplings compete.", "A coupling's neighbours are the number of such pairs that an atom of its first site has, on average.", "With the same couplings, quantum spins S would have mean-field and Curie–Weiss temperatures (S + 1)/S times as large as these classical ones.", "With a U the couplings and magnons may still be too strong. Classical spins order too low, which can hide that in the temperature.", "An element's sites are numbered as they come in the structure.", "The remaining notes are on the crystal's structure and ground state.", "In our tests on oxides, the gap in r²SCAN with a U missed measured ones by 0.5 eV on average, and was about as often too wide as too narrow.", "r²SCAN+U can choose the wrong magnetic order, or give one to a crystal that really has none."], "caution": "Some of these results are doubtful; see the notes after them.", "values": {"curie_temperature_K": null, "mean_field_temperature_K": null, "curie_weiss_temperature_K": -56, "model_keeps_the_order": false, "magnon_bandwidth_meV": null, "mean_spins_with_what_they_induce_μB": {"Co1": 3.0, "Co2": 3.0, "Co3": 3.0}, "chief_couplings": [{"pair": "Co1–Co2", "distance_Å": 3.39, "neighbours": 2, "spins": "opposed", "J_meV": -0.5}, {"pair": "Co3–Co3", "distance_Å": 4.69, "neighbours": 1, "spins": "parallel", "J_meV": 2.9}, {"pair": "Co3–Co3", "distance_Å": 4.96, "neighbours": 2, "spins": "opposed", "J_meV": -15.4}, {"pair": "Co3–Co3", "distance_Å": 4.96, "neighbours": 1, "spins": "parallel", "J_meV": 1.9}, {"pair": "Co3–Co3", "distance_Å": 5.71, "neighbours": 1, "spins": "parallel", "J_meV": -4.8}, {"pair": "Co2–Co3", "distance_Å": 5.17, "neighbours": 2, "spins": "half opposed", "J_meV": 0.7}, {"pair": "Co1–Co3", "distance_Å": 5.55, "neighbours": 2, "spins": "half opposed", "J_meV": 0.6}]}, "structure": {"cell": {"a": 13.573, "b": 9.146, "c": 9.243, "beta": 133.08}, "sites": [["Co", "4a", 0, 0, 0], ["Co", "4e", 0, 0.2719, 0.25], ["Co", "8f", 0.181, 0.2574, 0.1732], ["P", "8f", 0.2327, 0.0084, 0.4847], ["O", "8f", 0.1239, 0.096, 0.2861], ["O", "8f", 0.153, 0.0709, 0.0257], ["O", "8f", 0.1692, 0.381, 0.346], ["O", "8f", 0.1895, 0.4059, 0.032], ["Cl", "8f", 0.0737, 0.2646, 0.5765]], "relaxed_in": "r²SCAN+U (U = 2.3 eV on Co)", "starting_structure": "a measured one from the Crystallography Open Database"}, "ground_state": {"method": "r²SCAN+U", "program": "dft", "energy_above_hull_meV_per_atom": 0, "magnetic_order": "ferrimagnetic", "kind_of_order_is_decided_in_this_method": false}, "notes_on_the_results": {"notes": ["They are fitted to E = −Σ J e·e over pairs of unit vectors, so a positive J favours parallel spins. There are 16 couplings, out to 5.7 Å, which take in those of longer bonds. Of the couplings, 9 are too small to tell from none, and taken as none. The fit misses the energies by 0.34 meV per spin, where those energies span 17 meV per spin. So large a misfit could hide weak couplings that matter, so the results are rough.", "All of one atom's couplings add up to: Co1 +1.04, Co2 +1.04, Co3 +30.8 meV. In such a sum each counts as positive where it favours this order. In the model, parallel spins lie 15 meV per spin above this order, with the structure held.", "Cooled in UppASD, the model ends in a spiral or canted state, 2.5 meV per spin below this order. That gain is 23.5% of the cooled state's energy. In that state the Co1–Co3 pairs at 5.55 Å that are opposed in this order have a mean cosine of +0.32, and the Co3–Co3 pairs at 5.71 Å that are parallel in this order have a mean cosine of −1.00.", "In a classical Monte Carlo (UppASD) the cooled state orders at 85 K, against 156 K in mean field. Since that state isn't the collinear order that was calculated, neither of its temperatures is given as a value.", "The remaining notes are on the crystal's structure and ground state.", "The magnetic order is undecided, since the lowest states are too close to rank with confidence. Its opposed Co moments are equal, as in an antiferromagnet, and it counts as ferrimagnetic only because no symmetry relates their sites."]}, "run_times": {"this_property": ["r²SCAN+U single point, 23 runs (spin-polarised): from 23 s (32 atoms, 3×3×3 k-mesh) to 80 s (64 atoms, 16 k-points) on 16 vCPUs (AMD EPYC), summing to 17 min.", "UppASD, classical Heisenberg Monte Carlo temperature scan with the model's ground state (8 spins and 22 couplings per cell, supercells of some thousands of spins): 34 s on 16 vCPUs (AMD EPYC).", "Together these used 4.7 vCPU-hours."]}}